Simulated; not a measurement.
{"formula": "Y2Au3Zn2", "space_group": "Cmcm", "property": "orbital make-up of the electronic states", "method": {"name": "r²SCAN, with Löwdin's projections of the states", "program": "our DFT code", "known_error": "In our tests on 61 crystals, our DFT code and VASP agreed within 0.05 eV on a centre and 1 point on a share nine times in ten, but another choice of orbitals often changes a share by 10 to 60% of itself, and typically moves a centre by 0.1 eV, or by 0.3 for an early metal's d and 0.7 for a metal's p."}, "notes": ["Our DFT code projects the states on free atoms' orbitals, made orthogonal by Löwdin's method, and our own script averages over energy, so counts and shares are approximate.", "A shell's centre is the mean energy of the middle 80% of its filled states, over all its element's atoms, and its marks are the means around their 10% and 90% points. Its count includes its share of the bonds, so a formally empty shell has one too.", "In our tests against measurement (in arXiv:1505.05245 and arXiv:2007.11150), r²SCAN put the d states of Zn and Cd 1.6 to 3.2 eV too high.", "Energies are from the Fermi level, and states are counted down to −12 eV, or −17 for Y 4d and Zn 3d. A shell may have gaps between its marks, so its centre is a mean and needn't be a level. Weight in a distant band can pull a mark far out, and the centre too.", "Densities of states are of both spins, and are converged to about 5%, except beside narrow peaks and in dips. Those at the Fermi level are averaged over about 0.1 eV, so beside a steep edge they take in its tail.", "The d shell of Y is wide enough to take in part of the neighbours' states, so its weight in the filled states and at the Fermi level can be too high.", "These states are calculated without spin–orbit coupling, which would split Au 5d."], "caution": "Some of these results are doubtful; see the notes after them.", "structure": {"cell": {"a": 4.028, "b": 19.229, "c": 7.444}, "sites": [["Y", "4c", 0, 0.058, 0.25], ["Y", "4c", 0, 0.8465, 0.25], ["Au", "4c", 0, 0.2277, 0.25], ["Au", "8f", 0, 0.4346, 0.0599], ["Zn", "8f", 0, 0.3077, 0.555]], "relaxed_in": "r²SCAN", "starting_structure": "a calculated one from the Alexandria database"}, "values": {"filled_shells": {"Y 4d": {"electrons_per_atom": 2.2, "centre_eV": -2.69, "lower_mark_eV": -6.3, "upper_mark_eV": -0.3}, "Au 5d": {"electrons_per_atom": 9.6, "centre_eV": -5.19, "lower_mark_eV": -6.5, "upper_mark_eV": -4.0}, "Zn 3d": {"electrons_per_atom": 10.0, "centre_eV": -7.57, "lower_mark_eV": -7.9, "upper_mark_eV": -6.6}}, "states_at_the_fermi_level_per_eV_per_atom": 0.51, "mean_states_per_eV_per_atom_in_ranges_from_the_fermi_level": {"−1.5 to 0 eV": 0.42, "−0.3 to 0 eV": 0.46, "0 to 0.3 eV": 0.54, "0 to 1.5 eV": 0.57}, "shares_at_the_fermi_level_percent": {"Y 4d": 53, "Au 5d": 5, "the rest": 42}, "states_at_the_fermi_level_per_eV_per_atom_of_its_element": {"Y 4d": 0.94, "Au 5d": 0.054, "Zn 3d": 0.007}}, "ground_state": {"method": "r²SCAN", "program": "our DFT code", "energy_above_hull_meV_per_atom": 42, "magnetic_order": "none"}, "notes_on_the_results": {"notes": ["Within 1.5 eV of the Fermi level the density of states, per eV and atom and averaged over about 0.1 eV, is highest (0.76) at +0.60 eV. Within 1.5 eV of the Fermi level it is lowest (0.25) at the lower end of that range.", "The rest of the states lies in shells that aren't named, such as most elements' outer s, or in no orbital, as between the atoms. At the Fermi level it is so large that the named shells are a poor description. Most metals' empty p shells aren't projected on, so their neighbours' counts and shares take in part of that weight."]}, "run_times": {"this_property": ["Our DFT code, r²SCAN single point with density of states (14 atoms, 405 k-points, 2,601-point k-mesh for the density of states): 2.5 min on 16 vCPUs (Intel Xeon)."]}}